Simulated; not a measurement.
{"material": "amorphous SiO₂/largely crystalline HfO₂ with an oxide layer of 75% Zr and 25% Gd", "family": "dipole layers between amorphous silica and largely crystalline hafnia", "design": {"dopant": "Gd", "codopant": "Zr", "share": 75}, "added_cations_1e14_per_cm2": {"Gd": 1.81, "Zr": 5.44}, "method": "Learned potentials made this structure. NEP89 quenched the two films, and PET-MAD relaxed them, and then, with every mass set to 25 u, melted the middle of the stack at 5000 K, held it at 3200 K for 4.5 ps, cooled it to 1400 K in 9 ps and then to 100 K, and relaxed it. r²SCAN in VASP at 420 eV (PAW, Γ point, dipole correction) then relaxed it for up to 12 steps, towards 0.12 eV/Å. Atoms tagged 0 stayed where the potentials put them, and those tagged 2 moved as one body. A threshold shift is the vacuum step of a blank, which is the same stack with a layer of HfO₂, less this stack's. The learned potential is poor for open 4f shells, so it melted Y in place of Gd, and only the DFT relaxation tells the two apart. There Gd is trivalent, with its 4f electrons held in the core, so their levels are left out of the gap. Our DFT code has no PAW file of Eu, Gd or Yb with 4f in the core, so VASP calculated these cells. The undoped ones are our DFT code's.", "check_against_measurements": "This method missed its check: for six elements, differences between mean shifts were 0.32 V off, where 0.25 was allowed and predicting no change gives 0.44. That supports a large change's direction, and not its size. The other quantities are unchecked. Measured with Gd alone, in other stacks: about −0.35 V from a cap of unknown dose, though +0.11 V without the gate's silicon overlayer (Caraveo-Frescas et al., Applied Physics Letters, 2012). No measured shift was compared for Zr.", "limits": "There is no silicon channel, gate metal or fixed charge, and the layer was put at the interface by hand. The potentials have no explicit long-range electrostatics. PET-MAD's energies favour large dipoles more than r²SCAN's do, so it probably exaggerates differences between layers. The slab's free faces can set its gap. The melt's height is fixed by an assumed volume for each oxide, which the added thickness mostly repeats.", "note": "This is one small glass. Its step scatters from glass to glass by 0.6 to 1.2 V, depending on the layer, so only the mean of many is a prediction. A state's shares are of its weight inside VASP's PAW spheres, and another division would give other shares.", "zero_of_the_shifts": "The blank only adds HfO₂ to HfO₂, which should shift nothing, yet its vacuum step lies 0.26 ± 0.05 V from that of the stack with no layer, for an unknown cause. So the zero of these shifts is unsure by about that much, and those from the blank were mostly more negative than the measured ones. This layer's mean shift is negative from the blank and positive from the stack with no layer, so the calculation doesn't show which way it moves a threshold.", "threshold_shift_of_all_cells_V": {"mean": -0.094, "standard_error": 0.072, "cells": 128, "mean_from_the_stack_with_no_layer": 0.171}, "r2SCAN": {"vacuum_step_hafnia_less_silica_eV": -2.041, "slab_gap_eV": 3.906, "highest_filled_state_shares": {"O": 0.95, "Si": 0.0, "Hf": 0.0, "Zr": 0.01, "Gd": 0.03}, "lowest_empty_state_shares": {"O": 0.13, "Si": 0.0, "Hf": 0.86, "Zr": 0.01, "Gd": 0.0}, "threshold_shift_V": 0.212, "largest_force_left_eV_per_angstrom": 0.123, "dopants": {"Gd": {"effective_coordination_number": 4.75, "oxygen_bond_angstrom": 2.257, "share_of_its_oxygens_on_Si": 0.55, "share_of_its_oxygens_on_Hf": 0.45}, "Zr": {"effective_coordination_number": 4.89, "oxygen_bond_angstrom": 2.047, "share_of_its_oxygens_on_Si": 0.48, "share_of_its_oxygens_on_Hf": 0.44}}, "Si_O_Si_bridges": 39, "oxygens_on_one_Si": 18, "O_O_bonds": 0}, "structure_from_the_learned_potentials": {"cell_angstrom": [10.5, 10.5, 29.0], "elements": "O O Si O O Si O O O O Si Si O Si O O Si Si Si O Si O O O Si Si O O O O Si Si O O O O Si O O O O O Si O Si Si O Si O O O O Si O O O O O O O O Si O Si Si Si O O Si O O O O O Hf O O O O O O Hf Hf Hf Hf O Hf Hf O O O O O O O Hf O Hf O O O O O O Hf O Hf Hf O O Hf O Hf O O O O O Hf Hf Hf O O Hf O O O Hf O O O Hf Hf O O Hf O O O O Hf Hf O O Zr O O O O Gd O O Zr O O Zr Zr O Zr O Zr Gd O O O O O", "tags": "10011100110111100111001010010100011010000001010000110001011001111111010121122121211112211111222221211221122211222122111111112222111221221211222211111111111111111111111", "positions_angstrom": [[0.787, 3.806, 13.957], [4.109, 6.675, 7.221], [1.584, 4.051, 7.744], [9.781, 8.707, 11.581], [7.055, 5.59, 11.014], [2.142, 4.443, 10.814], [2.352, 7.379, 5.468], [8.678, 5.124, 7.361], [3.804, 2.177, 9.877], [8.35, 3.882, 9.357], [1.629, 8.667, 6.188], [7.154, 6.206, 12.498], [2.273, 0.129, 12.035], [1.407, 9.357, 9.15], [8.854, 8.308, 15.336], [1.655, 8.47, 7.814], [7.398, 9.168, 8.277], [3.206, 9.472, 11.333], [7.539, 0.852, 16.736], [4.862, 2.613, 12.384], [3.836, 0.393, 6.046], [2.869, 3.189, 7.276], [2.138, 8.617, 10.406], [0.127, 3.354, 7.58], [5.096, 6.274, 14.86], [7.943, 5.652, 5.997], [7.91, 9.407, 5.177], [10.33, 9.638, 9.261], [6.96, 10.434, 7.357], [4.093, 8.764, 12.438], [5.672, 6.67, 7.641], [6.789, 10.482, 5.736], [5.194, 10.15, 5.496], [1.966, 0.386, 9.076], [1.366, 5.63, 11.584], [5.534, 3.272, 6.402], [9.283, 9.742, 10.464], [0.074, 8.82, 5.7], [6.182, 8.06, 8.336], [6.534, 6.389, 6.309], [7.602, 4.289, 5.125], [2.514, 9.981, 5.794], [3.943, 3.288, 6.046], [4.206, 10.168, 10.202], [9.007, 8.393, 5.903], [6.011, 2.207, 13.508], [3.984, 0.674, 7.651], [2.973, 6.073, 6.215], [8.116, 2.613, 7.028], [3.692, 1.853, 5.292], [9.182, 0.721, 11.143], [1.687, 4.435, 9.289], [9.042, 3.619, 7.876], [3.614, 4.779, 5.392], [7.008, 1.477, 5.092], [5.258, 5.287, 16.151], [8.846, 6.849, 5.35], [3.762, 4.532, 10.943], [1.701, 3.04, 11.483], [8.65, 8.45, 7.501], [5.913, 5.393, 8.609], [3.541, 0.756, 9.188], [10.034, 1.503, 13.398], [8.636, 0.966, 12.66], [4.622, 3.15, 10.88], [6.893, 4.612, 9.716], [7.173, 7.824, 12.588], [6.046, 3.338, 10.179], [7.038, 2.917, 5.862], [7.817, 9.502, 9.787], [1.665, 5.462, 6.966], [5.556, 0.794, 14.079], [0.366, 5.896, 23.902], [8.475, 1.445, 15.587], [10.251, 2.317, 18.475], [8.006, 7.637, 21.893], [5.285, 0.641, 22.088], [1.359, 2.638, 19.65], [8.05, 2.385, 23.848], [6.619, 5.91, 19.94], [0.36, 2.396, 23.907], [4.786, 9.429, 18.052], [2.603, 4.243, 19.83], [7.49, 7.927, 16.629], [5.283, 5.916, 18.379], [0.358, 9.398, 23.908], [6.758, 4.136, 23.475], [7.968, 7.47, 19.794], [0.941, 0.573, 18.349], [3.542, 9.574, 16.359], [6.453, 2.027, 17.045], [6.298, 4.088, 18.306], [8.006, 4.134, 21.89], [8.05, 9.382, 23.854], [5.285, 4.141, 22.085], [1.508, 7.647, 23.479], [0.035, 0.644, 22.091], [2.462, 7.472, 19.595], [2.756, 7.652, 21.892], [3.848, 2.27, 20.3], [9.166, 2.288, 20.25], [8.006, 0.633, 21.895], [5.285, 7.644, 22.087], [6.65, 2.497, 20.118], [5.174, 2.395, 18.703], [0.033, 7.646, 22.092], [4.17, 2.392, 22.374], [6.756, 7.637, 23.478], [5.891, 7.692, 15.269], [8.67, 0.746, 18.031], [1.506, 0.646, 23.482], [8.055, 5.881, 23.848], [9.421, 2.391, 22.376], [8.866, 3.691, 18.024], [5.609, 2.39, 23.902], [2.801, 9.398, 23.852], [2.346, 1.479, 14.666], [1.44, 5.78, 19.68], [7.835, 4.214, 19.734], [0.14, 9.151, 18.118], [2.434, 0.623, 19.803], [3.569, 0.976, 18.073], [3.871, 7.462, 18.033], [7.711, 0.71, 19.892], [2.756, 4.144, 21.889], [2.806, 5.896, 23.843], [2.804, 2.399, 23.851], [9.423, 5.89, 22.376], [8.96, 8.067, 18.098], [3.807, 9.464, 19.913], [0.837, 9.71, 16.212], [9.419, 9.393, 22.38], [6.755, 0.636, 23.479], [7.307, 6.049, 17.221], [5.612, 5.89, 23.899], [4.173, 5.893, 22.37], [9.117, 5.872, 20.232], [0.035, 4.141, 22.091], [0.677, 2.45, 16.652], [3.978, 5.96, 20.199], [1.511, 4.144, 23.477], [4.169, 9.394, 22.378], [5.608, 9.389, 23.906], [2.756, 0.65, 21.896], [2.179, 0.685, 16.429], [8.77, 9.426, 20.251], [8.817, 4.369, 15.289], [5.959, 0.328, 19.042], [6.29, 8.058, 18.526], [5.778, 9.284, 13.624], [5.979, 5.747, 13.535], [1.276, 9.193, 19.858], [0.273, 5.535, 13.182], [6.222, 3.304, 14.654], [3.885, 4.099, 18.325], [7.064, 4.087, 16.289], [1.549, 1.707, 12.877], [3.556, 6.623, 14.667], [9.107, 8.211, 13.387], [8.768, 6.027, 12.943], [9.932, 2.809, 15.131], [2.163, 7.857, 15.74], [7.48, 2.084, 12.72], [1.322, 7.642, 17.779], [8.124, 10.082, 13.317], [0.539, 7.252, 14.069], [6.745, 9.933, 16.623]]}, "structure_after_r2SCAN": {"cell_angstrom": [10.5, 10.5, 29.0], "elements": "O O Si O O Si O O O O Si Si O Si O O Si Si Si O Si O O O Si Si O O O O Si Si O O O O Si O O O O O Si O Si Si O Si O O O O Si O O O O O O O O Si O Si Si Si O O Si O O O O O Hf O O O O O O Hf Hf Hf Hf O Hf Hf O O O O O O O Hf O Hf O O O O O O Hf O Hf Hf O O Hf O Hf O O O O O Hf Hf Hf O O Hf O O O Hf O O O Hf Hf O O Hf O O O O Hf Hf O O Zr O O O O Gd O O Zr O O Zr Zr O Zr O Zr Gd O O O O O", "tags": "10011100110111100111001010010100011010000001010000110001011001111111010121122121211112211111222221211221122211222122111111112222111221221211222211111111111111111111111", "positions_angstrom": [[0.517, 3.634, 14.039], [4.109, 6.675, 7.221], [1.584, 4.051, 7.744], [9.592, 8.488, 11.65], [6.903, 5.445, 11.074], [2.07, 4.364, 10.849], [2.352, 7.379, 5.468], [8.678, 5.124, 7.361], [3.677, 2.145, 9.869], [8.312, 3.871, 9.355], [1.629, 8.667, 6.188], [6.985, 5.998, 12.578], [2.176, 0.08, 12.068], [1.375, 9.297, 9.173], [8.439, 7.933, 15.395], [1.655, 8.47, 7.814], [7.398, 9.168, 8.277], [3.152, 9.441, 11.362], [7.147, 0.58, 16.743], [4.804, 2.501, 12.337], [3.836, 0.393, 6.046], [2.869, 3.189, 7.276], [2.111, 8.568, 10.428], [0.127, 3.354, 7.58], [4.798, 5.936, 14.878], [7.943, 5.652, 5.997], [7.91, 9.407, 5.177], [10.305, 9.526, 9.372], [6.96, 10.434, 7.357], [4.017, 8.714, 12.474], [5.672, 6.67, 7.641], [6.789, 10.482, 5.736], [5.194, 10.15, 5.496], [1.914, 0.33, 9.057], [1.279, 5.549, 11.623], [5.534, 3.272, 6.402], [9.221, 9.587, 10.54], [0.074, 8.82, 5.7], [6.182, 8.06, 8.336], [6.534, 6.389, 6.309], [7.602, 4.289, 5.125], [2.514, 9.981, 5.794], [3.943, 3.288, 6.046], [4.137, 10.156, 10.232], [9.007, 8.393, 5.903], [5.861, 2.039, 13.505], [3.984, 0.674, 7.651], [2.973, 6.073, 6.215], [8.116, 2.613, 7.028], [3.692, 1.853, 5.292], [9.138, 0.546, 11.27], [1.658, 4.39, 9.309], [9.042, 3.619, 7.876], [3.614, 4.779, 5.392], [7.008, 1.477, 5.092], [4.914, 4.957, 16.196], [8.846, 6.849, 5.35], [3.687, 4.45, 11.002], [1.577, 2.986, 11.563], [8.65, 8.45, 7.501], [5.913, 5.393, 8.609], [3.481, 0.717, 9.177], [9.864, 1.315, 13.534], [8.506, 0.768, 12.751], [4.552, 3.076, 10.853], [6.827, 4.548, 9.709], [7.004, 7.614, 12.721], [5.951, 3.259, 10.092], [7.038, 2.917, 5.862], [7.781, 9.462, 9.801], [1.665, 5.462, 6.966], [5.35, 0.65, 14.075], [-0.188, 5.532, 23.946], [8.145, 1.302, 15.708], [9.772, 1.941, 18.534], [7.453, 7.273, 21.937], [4.732, 0.277, 22.132], [0.875, 2.268, 19.712], [7.497, 2.021, 23.892], [6.118, 5.578, 19.979], [-0.193, 2.032, 23.951], [4.316, 9.077, 18.171], [2.128, 3.874, 19.87], [7.088, 7.606, 16.707], [4.818, 5.541, 18.408], [-0.195, 9.034, 23.952], [6.205, 3.772, 23.519], [7.49, 7.118, 19.825], [0.462, 0.213, 18.397], [3.191, 9.291, 16.442], [6.014, 1.704, 17.09], [5.833, 3.743, 18.376], [7.453, 3.77, 21.934], [7.497, 9.018, 23.898], [4.732, 3.777, 22.129], [0.955, 7.283, 23.523], [-0.518, 0.28, 22.135], [1.975, 7.086, 19.624], [2.202, 7.288, 21.936], [3.364, 1.927, 20.349], [8.683, 1.905, 20.307], [7.452, 0.269, 21.939], [4.732, 7.28, 22.131], [6.168, 2.135, 20.153], [4.716, 2.046, 18.743], [-0.52, 7.282, 22.136], [3.617, 2.028, 22.418], [6.203, 7.273, 23.522], [5.499, 7.364, 15.396], [8.21, 0.417, 18.09], [0.953, 0.282, 23.526], [7.502, 5.517, 23.892], [8.868, 2.027, 22.421], [8.39, 3.328, 18.116], [5.056, 2.026, 23.946], [2.248, 9.034, 23.897], [2.035, 1.254, 14.767], [0.963, 5.4, 19.681], [7.334, 3.872, 19.795], [-0.259, 8.783, 18.087], [1.936, 0.291, 19.85], [3.088, 0.653, 18.163], [3.425, 7.101, 18.076], [7.236, 0.356, 19.936], [2.203, 3.78, 21.933], [2.253, 5.532, 23.887], [2.25, 2.035, 23.895], [8.87, 5.526, 22.42], [8.54, 7.763, 18.178], [3.321, 9.113, 19.982], [0.484, 9.385, 16.228], [8.866, 9.029, 22.424], [6.202, 0.272, 23.524], [6.895, 5.742, 17.386], [5.059, 5.526, 23.943], [3.62, 5.529, 22.415], [8.602, 5.51, 20.296], [-0.518, 3.777, 22.135], [0.303, 2.168, 16.78], [3.467, 5.591, 20.254], [0.958, 3.78, 23.521], [3.616, 9.03, 22.422], [5.055, 9.025, 23.95], [2.203, 0.286, 21.94], [1.773, 0.398, 16.484], [8.211, 9.066, 20.336], [8.508, 4.16, 15.457], [5.498, -0.012, 19.048], [5.861, 7.78, 18.567], [5.634, 9.092, 13.833], [5.794, 5.515, 13.593], [0.802, 8.808, 19.852], [0.128, 5.354, 13.168], [6.032, 3.11, 14.678], [3.432, 3.752, 18.378], [6.753, 3.779, 16.401], [1.364, 1.607, 12.93], [3.255, 6.238, 14.609], [8.93, 8.004, 13.48], [8.606, 5.795, 13.0], [9.649, 2.642, 15.218], [1.926, 7.508, 15.806], [7.359, 1.897, 12.781], [0.905, 7.266, 17.792], [7.985, 9.893, 13.42], [0.305, 7.05, 14.137], [6.435, 9.635, 16.521]]}, "run_times": ["melt and quench of 2 cells with the learned potential PET-MAD, 64 runs (167 atoms): 2,199 to 8,080 s each on 4 vCPUs (AMD EPYC, Intel Xeon).", "r²SCAN relaxation in VASP, 128 runs (167 atoms): 835 to 5,429 s each on 16 vCPUs (AMD EPYC, Intel Xeon).", "HSE06 single point in VASP, 4 runs (167 atoms): 1,705 to 3,071 s each on 16 vCPUs (AMD EPYC, Intel Xeon)."]}